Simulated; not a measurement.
{"formula": "Na3Sc2AlO6", "space_group": "C2/m", "property": "band gap", "method": {"name": "HSE06, without phonons or spin–orbit coupling, but for the values that name the coupling", "program": "dft"}, "notes": ["HSE06's band edges were sought on its k-mesh, at points where the ground state's bands lie at or near their edges, and where its own levels pointed to a narrower gap. So a place that symmetry doesn't fix is usually taken from those bands, and is only rough.", "Coordinates of k are in the reciprocal axes of the conventional cell."], "structure": {"cell": {"a": 5.308, "b": 9.201, "c": 5.652, "beta": 108.25}, "sites": [["Na", "2a", 0, 0, 0], ["Na", "4g", 0, 0.3359, 0], ["Sc", "4h", 0, 0.1667, 0.5], ["Al", "2d", 0, 0.5, 0.5], ["O", "4i", 0.2535, 0, 0.6969], ["O", "8j", 0.2229, 0.3434, 0.6997]], "relaxed_in": "r²SCAN", "starting_structure": "a calculated one from the Alexandria database"}, "values": {"band_gap_eV": 6.13, "gap_type": "indirect", "valence_top_at": "Γ", "conduction_bottom_at": "near k = (0.67, 0, −0.5)", "least_direct_gap_eV": 6.38, "least_direct_gap_at": "Γ", "band_gap_with_spin_orbit_eV": 6.11}, "ground_state": {"method": "r²SCAN", "program": "dft", "energy_above_hull_meV_per_atom": 50, "band_gap_eV": 4.87, "magnetic_order": "none"}, "notes_on_the_results": {"notes": ["The gap with spin–orbit coupling is HSE06's, less the 0.02 eV that the coupling takes from the gap in r²SCAN on this structure."], "on_the_method": {"known_error": "In our tests on 19 crystals other than halides to which it gave over 6 eV, HSE06 missed the measured gap, mostly an edge of absorption, by 0.65 eV on average, and was usually too narrow."}}, "run_times": {"this_property": ["HSE06 single point with band energies (12 atoms, 36 k-points, bands at 7 k-points): 9 s on 16 vCPUs (Intel Xeon).", "r²SCAN+SOC single point with band energies (12 atoms, 80 k-points, with a search for the band edges over many further k-points): 8 s on 16 vCPUs (Intel Xeon).", "Together these used 4.5 vCPU-minutes.", "Of these, the runs added for a study of the band edges with spin–orbit coupling (methods run: r²SCAN+SOC) used 2.1 vCPU-minutes.", "A calculation may also rest on runs that weren't added for it."]}}